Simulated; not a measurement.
{"formula": "Ag3NiBr2F6", "space_group": "C2/m", "property": "plasma frequency and Fermi velocity", "method": {"name": "r²SCAN+U (U = 2.4 eV on Ni)", "program": "The DFT code and BoltzTraP2 26.3.1", "known_error": "In our tests on 28 metals, its plasma frequencies missed the measured ones by 13% in the median and were mostly too high, most of all in the magnets Fe and FeSn, at 1.7 and 2.6 times the measured."}, "notes": ["BoltzTraP2 interpolated the bands from 404 irreducible k-points. The sums over the Fermi surface are at 300 K, without spin–orbit coupling. The plasma frequency is Drude's, unscreened. All electrons are taken to have one mean free path λ, which isn't calculated. Correlations that make electrons heavier are left out.", "These figures depend on the U, and this method can leave a real Mott insulator metallic.", "These are the figures of the magnetic order that is given, and can change much with that order.", "The remaining notes are on the crystal's structure and ground state.", "r²SCAN+U can choose the wrong magnetic order, or give one to a crystal that really has none."], "caution": "Some of these results are doubtful; see the notes after them.", "structure": {"cell": {"a": 11.904, "b": 6.303, "c": 5.314, "beta": 96.06}, "sites": [["Ag", "2a", 0, 0, 0], ["Ag", "4f", 0.25, 0.25, 0.5], ["Ni", "2d", 0, 0.5, 0.5], ["Br", "4i", 0.1975, 0, 0.851], ["F", "4i", 0.3799, 0, 0.2704], ["F", "8j", 0.0764, 0.2755, 0.3255]], "relaxed_in": "r²SCAN+U (U = 2.4 eV on Ni)", "starting_structure": "a calculated one from the Alexandria database"}, "values": {"plasma_frequency_eV": 0.53, "rms_fermi_velocity_1e5_m_per_s": 1.03, "resistivity_times_mean_free_path_1e-16_ohm_m2": 211, "lowest_plasma_frequency_eV": 0.42, "highest_plasma_frequency_eV": 0.69, "resistivity_times_mean_free_path_along_best_axis_1e-16_ohm_m2": 159, "resistivity_times_mean_free_path_along_worst_axis_1e-16_ohm_m2": 280}, "ground_state": {"method": "r²SCAN+U", "program": "dft", "energy_above_hull_meV_per_atom": 113, "magnetic_order": "antiferromagnetic"}, "notes_on_the_results": {"notes": ["The plasma frequency is 0.69 eV at 20° from c, 0.43 at 20° from the normal to the bc plane and 0.42 along b, with a root mean square of 0.53. On their own k-mesh, these sums have 0.17 states per eV and atom at the Fermi level.", "The resistivity times λ is 159 × 10⁻¹⁶ Ω m² at 29° from c, 229 along b and 280 at 10° from [101], with a harmonic mean of 211.", "In this method it has few carriers, whose number rests on a slight overlap of the bands, so these figures are only rough.", "The remaining notes are on the crystal's structure and ground state.", "The crystal comes out as a metal with its U, which suits insulators: a U favours moments, and an order of charges or orbitals that would open a gap can be missed."]}, "run_times": {"this_property": ["r²SCAN+U single point with band energies, 8 runs (24 atoms, 242 k-points, spin-polarised): from 1.9 min (bands at 58 k-points) to 3.2 min (bands at 160 k-points) on 16 vCPUs (Intel Xeon), summing to 21 min.", "BoltzTraP2, band interpolation and Boltzmann transport, 3 runs (24 atoms, 12 bands): from 3 s (58 irreducible k-points) to 5 s (404 irreducible k-points) on 4 vCPUs (AMD EPYC), summing to 13 s.", "Together these used 5.5 vCPU-hours."]}}